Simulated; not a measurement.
{"title": "The residual resistivity of NiAl (CsCl type) with Zn on sites of Al, 6.1 for each 100 of all its sites, which is 12% of its Al sites", "composition, at.%": {"Ni": 50.0, "Al": 43.9, "Zn": 6.1}, "the perfect crystal": "NiAl (CsCl type), Pm-3m (221)", "series": ["The residual resistivity of NiAl (CsCl type) with Zn on sites of Al", "The residual resistivity of NiAl (CsCl type) with defects, about 6 for each 100 of all the crystal's sites", "The residual resistivity of aluminides with Zn on sites of Al, about 6 for each 100 of all the crystal's sites"], "method": "The Kubo–Greenwood formula, summed by our own script on the levels and velocities of plane-wave PAW DFT in VASP 6.6.1, in r²SCAN, PBEsol and LDA, all on structures that PBEsol relaxed at 400 eV on 2×2×2 k-points. Each method has one self-consistent run on each cell, on 8 other inequivalent k-points, at 400 eV, with a Gaussian smearing of 0.1 eV and the PBE PAW datasets Al, Ni and Zn. These cells have no spin, since PBEsol, begun with parallel moments, had kept none over 0.15 μB by the end of its relaxation, though its iterations can lose weak ones. A periodic cell conducts perfectly by itself, so each one's conductivity, as a mean over directions, was summed with an added scattering rate η of 0.1 to 0.5 eV (a Lorentzian's half width), and fitted to 1/(ρ + aη) + cη. The result is the cells' mean ρ, and the extrapolation is our own. The atoms are at rest, so it leaves out phonons, as well as grain boundaries, surfaces, spin–orbit coupling and localisation beyond the cell.", "structures found by": "Three supercells of different shapes each had 106 Ni and 106 Al sites. In each, 13 random Al atoms were replaced by Zn. Each cell was shaken and relaxed on the learned potential PET-MAD, and PBEsol then relaxed its atoms and its cell. The disorder is frozen in, and wasn't annealed. We didn't calculate whether the crystal would hold so much, or would hold it in this form, so a real film may instead have other defects, clusters or a second phase.", "our tests": "We compared about 680 of our results with about 3 defects for each 100 sites, in PBEsol, with the dilute limit by another method and program, which they needn't match exactly. In hosts with ample carriers, about 530 defects with no spin gave a median of 0.99 times that limit, with four fifths between 0.78 and 1.22 times, and all between 0.3 and 2.5. Another 70 weak scatterers, whose limit is under 5 µΩ·cm, gave 0.8 to 2.3 times, and 34 that were run with spin 0.2 to 1.9. In semimetals and other hosts with few carriers, 46 gave 0.1 to 3.3 times. That leaves out the cases that we call unresolved and ten whose guests lay in another place, and no larger amount was compared. The functionals share these errors, so their spread is no bound on them.", "lab check": "This method narrowly passed its lab check on crystals. r²SCAN (or PBEsol, for three with moments) was off by a factor of 1.32 on average, where our limit for passing is 1.35, against the measured residual resistivities of 21 crystals with 2 to 26% of vacancies or solutes. It gave 0.6 to 1.3 times the measured value, but 3.5 times for one nitride whose perfect crystal is unstable. It put in the right order all ten pairs that differ only in amount, and whose measured values differ by over 20%. None had interstitials or exchanged atoms, and none was of NiAl, TiN, Ru, Mo, Rh or Ir.", "doubts": ["The perfect crystal should give zero, but gives 0.31 µΩ·cm in r²SCAN, 0.32 µΩ·cm in PBEsol and 0.29 µΩ·cm in LDA, as the fit can take low transitions between a crystal's own bands for scattering. This value may be too high by about as much."], "the methods' range, as % of their mean": 0, "each element's rough share of the states at the Fermi level within the atoms' spheres, in r²SCAN, %": {"Ni": 91, "Al": 7, "Zn": 2}, "the first cell": {"vectors, Å": [[0.01, -11.423, 5.717], [2.855, -5.709, -11.425], [14.314, 2.848, 2.869]], "atoms, Å": [["Al", 4.29, -10.01, -7.13], ["Al", 4.28, -15.73, -4.28], ["Al", 4.32, -12.85, -4.29], ["Al", 4.3, -12.85, -1.43], ["Al", 4.29, -9.99, -4.28], ["Al", 4.3, -9.99, -1.43], ["Al", 4.28, -9.98, 1.43], ["Al", 4.31, -10.0, 4.3], ["Al", 4.29, -7.14, -7.15], ["Al", 4.29, -7.14, -4.28], ["Al", 4.3, -7.14, -1.41], ["Al", 4.3, -7.14, 4.3], ["Al", 4.29, -4.28, -7.14], ["Al", 4.31, -4.28, -4.28], ["Al", 4.29, -4.28, -1.41], ["Al", 7.16, -9.99, -7.15], ["Al", 4.32, -12.85, 1.43], ["Al", 4.3, -1.43, -1.43], ["Al", 4.28, -1.45, 1.43], ["Al", 7.16, -15.69, -4.27], ["Al", 7.16, -12.85, -1.42], ["Al", 7.16, -10.0, -4.28], ["Al", 7.18, -9.99, -1.42], ["Al", 7.16, -10.02, 1.43], ["Al", 7.18, -9.98, 4.3], ["Al", 7.15, -7.14, -7.13], ["Al", 7.15, -7.12, -4.28], ["Al", 7.16, -7.14, -1.42], ["Al", 7.14, -7.15, 1.45], ["Al", 10.0, -12.85, -4.29], ["Al", 7.15, -4.29, -7.12], ["Al", 7.16, -4.29, -1.44], ["Al", 7.14, -4.29, 1.43], ["Al", 7.16, -4.3, 4.3], ["Al", 7.17, -1.43, -1.44], ["Al", 7.15, -1.43, 1.44], ["Al", 10.02, -7.14, -7.13], ["Al", 10.01, -4.29, -9.98], ["Al", 10.03, -12.84, -1.42], ["Al", 10.02, -9.99, -4.25], ["Al", 10.03, -10.0, 1.44], ["Al", 10.02, -7.14, -4.28], ["Al", 10.02, -7.16, -1.42], ["Al", 10.02, -7.14, 1.44], ["Al", 10.01, -7.16, 4.3], ["Al", 12.88, -12.85, -4.27], ["Al", 10.02, -4.29, -7.14], ["Al", 10.0, -4.29, -4.28], ["Al", 10.02, -4.27, -1.42], ["Al", 10.02, -4.29, 1.44], ["Al", 10.03, -4.29, 4.3], ["Al", 10.0, -1.43, -4.26], ["Al", 10.02, -1.44, 1.42], ["Al", 12.88, -7.14, -7.13], ["Al", 10.02, 1.42, 1.42], ["Al", 12.9, -12.86, -1.41], ["Al", 12.89, -10.0, -4.27], ["Al", 12.87, -10.0, -1.41], ["Al", 12.89, -10.0, 1.44], ["Al", 12.87, -10.0, 4.3], ["Al", 12.88, -7.14, -4.28], ["Al", 12.89, -7.14, -1.41], ["Al", 12.89, -7.14, 1.44], ["Al", 12.91, -7.15, 4.3], ["Al", 12.89, -7.14, 7.17], ["Al", 12.88, -4.29, -7.14], ["Al", 12.88, -4.29, -4.27], ["Al", 12.88, -4.29, -1.42], ["Al", 12.89, -4.29, 1.44], ["Al", 12.89, -4.29, 4.3], ["Al", 15.76, -10.0, -4.27], ["Al", 12.88, -1.44, -4.27], ["Al", 12.87, -1.44, -1.42], ["Al", 12.89, -1.44, 1.44], ["Al", 12.89, -1.43, 4.29], ["Al", 12.88, 1.42, 1.44], ["Al", 15.76, -4.27, -7.13], ["Al", 15.75, -10.02, -1.41], ["Al", 15.75, -10.0, 1.45], ["Al", 1.44, -12.83, 1.44], ["Al", 15.74, -7.15, -4.27], ["Al", 15.75, -7.15, -1.41], ["Al", 1.44, -10.0, -1.41], ["Al", 1.44, -9.98, 4.27], ["Al", 15.74, -4.29, -4.27], ["Al", 15.75, -4.29, -1.41], ["Al", 1.43, -7.13, -1.43], ["Al", 1.45, -7.15, 1.45], ["Al", 15.74, -1.43, -4.29], ["Al", 1.43, -4.28, -4.29], ["Al", 1.43, -4.28, -1.43], ["Al", 1.45, -4.27, 1.43], ["Al", 1.43, -1.43, -1.41], ["Ni", 14.31, -2.85, 5.71], ["Ni", 14.33, -8.57, 8.56], ["Ni", 2.87, -14.28, -5.71], ["Ni", 2.88, -14.26, -2.85], ["Ni", 2.85, -11.41, -5.69], ["Ni", 2.86, -11.43, -2.85], ["Ni", 2.88, -11.43, 0.0], ["Ni", 2.89, -11.43, 2.87], ["Ni", 2.85, -8.58, -8.56], ["Ni", 2.86, -8.57, -5.71], ["Ni", 2.86, -8.57, -2.85], ["Ni", 2.87, -8.56, -0.02], ["Ni", 2.89, -8.57, 2.88], ["Ni", 2.86, -5.71, -8.54], ["Ni", 2.86, -5.71, -5.71], ["Ni", 2.87, -5.71, -2.85], ["Ni", 2.83, -5.71, -0.01], ["Ni", 2.86, -5.7, 2.87], ["Ni", 2.86, -2.85, -5.7], ["Ni", 2.86, -2.85, -2.86], ["Ni", 2.86, -2.86, -0.02], ["Ni", 2.87, 0.01, -0.01], ["Ni", 5.73, -14.31, -5.7], ["Ni", 5.71, -14.3, -2.84], ["Ni", 5.73, -11.4, -5.71], ["Ni", 5.72, -11.41, -2.84], ["Ni", 5.72, -11.41, -0.01], ["Ni", 5.73, -11.41, 2.88], ["Ni", 5.72, -8.57, -8.54], ["Ni", 5.72, -8.57, -5.71], ["Ni", 5.73, -8.57, -2.85], ["Ni", 5.75, -8.59, 0.0], ["Ni", 5.73, -8.59, 2.87], ["Ni", 5.73, -8.6, 5.72], ["Ni", 5.74, -5.7, -8.56], ["Ni", 5.71, -5.73, -5.72], ["Ni", 5.71, -5.73, -2.84], ["Ni", 5.76, -5.72, -0.02], ["Ni", 5.74, -5.71, 2.88], ["Ni", 5.7, -2.85, -5.74], ["Ni", 5.7, -2.86, -2.83], ["Ni", 5.74, -2.84, -0.01], ["Ni", 5.74, -2.85, 2.87], ["Ni", 5.73, -0.01, 0.01], ["Ni", 8.6, -14.29, -2.83], ["Ni", 8.58, -11.39, -5.7], ["Ni", 8.59, -11.43, -2.85], ["Ni", 8.59, -11.43, 0.01], ["Ni", 8.58, -11.41, 2.85], ["Ni", 8.59, -8.57, -5.7], ["Ni", 8.57, -8.55, -2.87], ["Ni", 8.57, -8.56, 0.03], ["Ni", 8.59, -8.58, 2.84], ["Ni", 8.59, -8.57, 5.75], ["Ni", 8.57, -5.72, -8.57], ["Ni", 8.6, -5.73, -5.72], ["Ni", 8.61, -5.73, -2.83], ["Ni", 8.58, -5.71, 0.01], ["Ni", 8.6, -5.71, 2.85], ["Ni", 8.61, -2.85, -5.74], ["Ni", 8.6, -2.87, -2.84], ["Ni", 8.57, -2.87, 0.02], ["Ni", 8.59, -2.86, 2.86], ["Ni", 8.56, 0.0, 0.03], ["Ni", 11.46, -14.28, -2.85], ["Ni", 11.46, -11.41, -5.68], ["Ni", 11.47, -11.44, -2.86], ["Ni", 11.47, -11.44, 0.03], ["Ni", 11.48, -11.43, 2.85], ["Ni", 11.45, -8.57, -5.7], ["Ni", 11.47, -8.55, -2.86], ["Ni", 11.47, -8.55, 0.03], ["Ni", 11.47, -8.56, 2.86], ["Ni", 11.47, -8.56, 5.73], ["Ni", 11.45, -5.72, -8.57], ["Ni", 11.45, -5.71, -5.71], ["Ni", 11.45, -5.71, -2.84], ["Ni", 11.45, -5.71, 0.01], ["Ni", 11.45, -5.72, 2.88], ["Ni", 11.46, -5.72, 5.72], ["Ni", 11.44, -2.86, -5.71], ["Ni", 11.45, -2.87, -2.86], ["Ni", 11.46, -2.88, 0.03], ["Ni", 11.45, -2.86, 2.87], ["Ni", 11.48, -0.01, 0.03], ["Ni", 11.45, 0.0, 2.86], ["Ni", 14.3, -14.3, -2.85], ["Ni", 14.3, -11.41, -2.85], ["Ni", 14.3, -11.41, 0.03], ["Ni", 14.32, -11.43, 2.88], ["Ni", 14.31, -8.57, -5.7], ["Ni", 14.32, -8.58, -2.84], ["Ni", 14.32, -8.57, 0.02], ["Ni", 14.31, -8.59, 2.87], ["Ni", 14.31, -8.59, 5.75], ["Ni", 14.31, -5.71, -5.71], ["Ni", 14.31, -5.72, -2.84], ["Ni", 14.32, -5.72, 0.02], ["Ni", 14.31, -5.7, 2.86], ["Ni", 14.29, -5.71, 5.73], ["Ni", 14.3, -2.88, -5.69], ["Ni", 14.31, -2.86, -2.84], ["Ni", 14.31, -2.86, 0.01], ["Ni", 14.33, -2.86, 2.88], ["Ni", 14.31, 0.0, 0.0], ["Ni", 14.3, -0.02, 2.86], ["Zn", 4.3, -7.13, 1.43], ["Zn", 4.3, -4.3, 1.43], ["Zn", 7.16, -12.86, -4.27], ["Zn", 7.17, -7.15, 4.3], ["Zn", 7.15, -4.28, -4.28], ["Zn", 7.16, -12.87, 1.43], ["Zn", 10.03, -9.99, -1.42], ["Zn", 10.03, -10.01, 4.3], ["Zn", 10.02, -1.42, -1.42], ["Zn", 15.74, -12.86, -1.41], ["Zn", 1.44, -9.99, 1.43], ["Zn", 4.29, -12.85, -7.13], ["Zn", 4.29, -7.14, -9.99]]}, "run_times": ["relaxations with the learned potential PET-MAD, and not DFT, 4 runs (212 atoms): 24 to 32 s each on 4 vCPUs (AMD EPYC).", "PBEsol test for moments, in VASP, 4 runs (212 atoms): 1,454 to 2,274 s each on 32 vCPUs (AMD EPYC, Intel Xeon).", "PBEsol relaxation, in VASP, 4 runs (212 atoms): 406 to 927 s each on 32 vCPUs (AMD EPYC).", "r²SCAN single point with optical matrix elements, in VASP, 6 runs (212 atoms): 2,941 to 4,137 s each on 32 vCPUs (AMD EPYC, Intel Xeon).", "PBEsol single point with optical matrix elements, in VASP, 6 runs (212 atoms): 1,692 to 3,352 s each on 32 vCPUs (AMD EPYC).", "LDA single point with optical matrix elements, in VASP, 6 runs (212 atoms): 1,559 to 3,908 s each on 32 vCPUs (AMD EPYC, Intel Xeon)."]}